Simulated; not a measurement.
{"formula": "La2PdInO6", "space_group": "P2_1/c", "property": "vacancy", "of": {"defect": "O vacancy", "site": ["O", "4e", 0.2497, 0.6895, 0.4495], "charge": 0}, "method": {"name": "r²SCAN supercell, relaxed in a fixed cell", "program": "dft", "known_error": "In 25 pure metals the vacancy's energy was 0.3 eV from the measured one on average and up to 1.1 eV off, and O's in twelve oxides 0.8 eV and up to 1.9; no alloy or metallic compound was checked, and of magnetic compounds only two oxides, whose O vacancies were 0.3 and 0.9 eV too high."}, "notes": ["It is in an antiferromagnetic supercell of 80 atoms that repeats every 11.3 Å.", "In the compound the chemical potential of O is at most its element's, and wherever it is lower, the vacancy costs less by as much.", "Only the neutral defect was calculated, though in a crystal with a gap a charged one may cost less.", "An element's sites are numbered in the order in which the structure lists them.", "The remaining notes are on the crystal's structure and ground state.", "r²SCAN can choose the wrong magnetic order, or give one to a crystal that really has none."], "caution": "The crystal's structure or ground state is in some doubt; see the notes after the results.", "values": {"formation_energy_with_its_atom_put_in_its_element_eV": 2.77, "the_same_with_no_atom_moved_eV": 3.99, "element_as": "O₂ molecules", "change_of_net_moment_muB": 0.0}, "structure": {"cell": {"a": 5.65, "b": 6.06, "c": 9.756, "beta": 125.12}, "sites": [["La", "4e", 0.2324, 0.0683, 0.7511], ["Pd", "2a", 0, 0, 0], ["In", "2d", 0.5, 0, 0.5], ["O", "4e", 0.1397, 0.1851, 0.4418], ["O", "4e", 0.2497, 0.6895, 0.4495], ["O", "4e", 0.35, 0.0374, 0.2411]], "relaxed_in": "r²SCAN", "starting_structure": "a calculated one from the Alexandria database"}, "ground_state": {"method": "r²SCAN", "program": "dft", "energy_above_hull_meV_per_atom": 61, "magnetic_order": "antiferromagnetic"}, "notes_on_the_results": {"notes": ["Of the sites that DFT relaxed, the cheapest is O2.", "Relaxing moves the nearest atoms: 1 Pd by 0.16 Å inwards; 1 In by 0.17 Å outwards; 1 La by 0.11 Å outwards.", "The crystal's gap in r²SCAN is 0.67 eV, and the vacancy leaves no level deep in it, and no free electrons or holes. Its filled levels lie up to about 0.1 eV above the valence band, so any electrons that it frees lie there or lower.", "A learned potential (PET-OMat) gave DFT its first guesses, and found no other low minimum by pushing the atoms around this vacancy. Also relaxed: another O2, 0.05 eV higher (its largest move is O's 0.27 Å and its highest filled level lies about 0.2 eV above the valence band); O3, 0.06 eV higher (its largest move is O's 0.25 Å and its highest filled level lies about 0.2 eV above the valence band); another O3, 0.08 eV higher (its largest move is O's 0.25 Å and its highest filled level lies about 0.2 eV above the valence band); O1, 0.09 eV higher; another O1, 0.11 eV higher.", "The remaining notes are on the crystal's structure and ground state.", "Without a U, the gap in r²SCAN of a compound with moments on an open d shell can be several times too narrow."]}, "run_times": {"this_property": ["The learned potential PET-OMat, relaxations of a supercell with a vacancy (79 atoms, 6 defect positions): 58 s on 16 vCPUs (Intel Xeon).", "r²SCAN relaxation in a fixed cell, 7 runs (12 k-points, spin-polarised): from 1.9 min (80 atoms, 6 steps) to 5.1 min (79 atoms, 12 steps) on 16 vCPUs, summing to 25 min.", "r²SCAN single point, 20 runs (spin-polarised): from 14 s (40 atoms, 24 k-points) to 5.0 min (79 atoms, 48 k-points) on 16 vCPUs (AMD EPYC), summing to 45 min.", "Together these used 19 vCPU-hours.", "Its runs, timed or not, include those on the perfect crystal, but not any shared ones behind its element's energy."]}}